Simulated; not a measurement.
{"formula": "Zr4Ga3", "space_group": "P6/mmm", "property": "optical response and colour of a metal", "method": {"name": "r²SCAN", "program": "dft", "known_error": "In our tests on 21 metals, its reflectance near 633 nm missed the measured one by 4 percentage points in the median, but by 19 to 28 in copper, TiN and AuAl₂, and in an earlier test by 38 in VN."}, "notes": ["The spectrum is that of independent particles, without local fields or spin–orbit coupling. The free electrons' damping isn't calculated, but taken as 0.1 eV. The transitions between bands are smeared by 0.1 eV, and their lifetimes, which would smooth peaks and dips, are left out.", "A reflectance is a flat surface's at normal incidence, and the colour is that of its mirror reflection in daylight. They and ε are means over polarisations. The film is free-standing and has that mean ε, and the sunlight is AM1.5G. The sphere is far smaller than the wavelength, and a value for a range is a mean over photon energy.", "The lowest plasmon is taken as the first energy at which ε₁ rises through zero with an ε₂ under 2, or under 5 if that zero is sharp. The strongest peak of energy loss can lie far higher. Over 8 eV ε₁ often grazes zero, so the plasmon can be many eV wide, and another zero could have counted. Its energy hasn't been tested against measurement."], "structure": {"cell": {"a": 5.401, "c": 5.3}, "sites": [["Zr", "2c", "1/3", "2/3", 0], ["Zr", "2e", 0, 0, 0.2413], ["Ga", "3g", 0.5, 0, 0.5]], "relaxed_in": "r²SCAN", "starting_structure": "a calculated one from the Alexandria database"}, "values": {"unscreened_plasma_energy_of_free_electrons_eV": 4.09, "least_unscreened_plasma_energy_over_polarisations_eV": 3.29, "polarisation_of_plasmon_and_onset": "along c", "lowest_plasmon_eV": 16.23, "interband_onset_eV": null, "reflectance_percent": {"450 nm": 49, "550 nm": 57, "633 nm": 55, "650 nm": 55}, "permittivity_at_633_nm": {"ε1": 2.7, "ε2": 24}, "interband_ε2": {"0.5 eV": 37, "0.75 eV": 41, "1 eV": 51, "1.25 eV": 33, "1.5 eV": 27, "2 eV": 24, "3 eV": 17, "5 eV": 12}, "colour_CIELAB": {"L*": 80, "a*": -3, "b*": 5, "C*": 6}, "sunlight_absorbed_by_an_opaque_piece_percent": 41, "daylight_through_a_10_nm_film_percent": 19, "width_of_hyperbolic_range_eV": 0.0, "absorption_of_a_small_sphere_in_water_um2_per_um3": {"400 to 700 nm": 13, "700 to 1350 nm": 4.5}, "mean_interband_ε2_from_800_to_2500_nm": 39}, "ground_state": {"method": "r²SCAN", "program": "dft", "energy_above_hull_meV_per_atom": 62, "magnetic_order": "none"}, "notes_on_the_results": {"notes": ["The free electrons' plasma energy is 4.09 eV (3.3 across c and 5.3 along c). The plasmon is given for light polarised along c, where the crystal conducts best. That polarisation's ε₁ first rises through zero at 0.79 eV, but with an ε₂ of 33 that is too damped to count as a plasmon. The lowest zero that is sharp, or has little loss, is the plasmon at 16.23 eV.", "Up to 8 eV, the mean ε₂ of the transitions between bands has local peaks of 51 at 1.0 eV and 16 at 4.1 eV. For light polarised along c, the ε₂ of the transitions between bands is already over 1 at 0.3 eV, the lowest energy that is looked at, so no onset is given. A clear window, in which it stays under 1 just above the plasmon, is looked for only where the plasmon lies under 5 eV.", "Between 0.5 and 5 eV, a small sphere of it in water absorbs with its most prominent peak at 3.51 eV, where its cross-section for each volume is 32 μm² per μm³ and ε is 0.06 + 10i for the polarisation that absorbs most. By 5 eV that cross-section has risen further, to 44. The sphere's plasmon needs ε₁ near −3.5 and a small ε₂.", "From 4.07 eV to 4.55 eV, ε₁ is negative for one polarisation and positive for another, and that is the widest of several such stretches. But to count as hyperbolic it has to be larger in size than ε₂ in both, and no such range is 0.05 eV wide. Within that stretch it comes nearest at 4.21 eV, where ε is 2.6 + 13i across c and −3.8 + 19i along c."]}, "run_times": {"this_property": ["r²SCAN single point with independent-particle optics (7 atoms, 8×8×8 k-mesh, 105 bands, k·p interpolation between the k-points): 45 s on 4 vCPUs (AMD EPYC)."]}}